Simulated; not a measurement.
{"material": "amorphous Si₀.₇P₀.₃O₂.₁₅ on 4H-SiC", "family": "amorphous insulators on GaN and silicon carbide", "design": {"channel": "4H-SiC", "host": "Si", "guest": "P", "share": 0.3, "nitrogen": 0}, "what": "one periodic stack of amorphous Si₀.₇P₀.₃O₂.₁₅ and 4H-SiC(0001), with two interfaces", "formula": "C120H24O83P10Si143", "method": "Quenched from the melt with the learned potential PET-MAD, and partly relaxed in r²SCAN with the channel's inner planes held. The barriers use this stack's line-up, HSE06 edges for the channel, and dielectric-dependent PBE0 edges for the vibrating glass. The channel is two mirrored halves, whose backs are capped with hydrogen and face each other across a gap.", "check_against_measurements": {"summary": "Barriers for holes were compared with 18 photoemission values from three groups, mostly of simple oxides on GaN. A change of insulator within one group's values was 0.63 eV off, against 1.03 eV for predicting no change, but among the metal oxides alone it was hardly better than predicting no change. Barriers for electrons failed the same check (1.6 eV off, no better than no change), and oxynitrides, the interface's own dipole and the other properties are unchecked.", "properties": {"barrier for holes": {"bar": "missed, with an error in a change of 0.63 eV, where 0.5 was allowed and predicting no change gives 1.03", "least_change_taken_as_resolved": "0.65 eV"}}, "failed": {"barrier for electrons": "an error in a change of 1.63 eV, against a bar of 0.50 and 1.60 for predicting no change"}}, "known_limit": "Against 12 measured cases on GaN and SiC, ten of this method's conduction edges were within about 0.8 eV, as often high as low. MgO's was about 3 eV too low, and that of an oxide of Al and Ti 1.5 eV too high. So a change in the barrier for electrons between insulators was no better than predicting none.", "caveats": ["By our own rule, a cell is partly crystallised if its cations' strongest Bragg peak is over half a perfect crystal's. Glassy ones have 0.15 to 0.4 of it, and some lie between.", "The hybrid's gaps of these glasses can miss those of real films by about 2 eV either way. Silica's is 9.9 eV against a measured 8.9 (Afanas'ev and Stesmans, 2000), and MgO's barriers on GaN are 2.3 eV for holes and 0.1 for electrons, against a measured 1.2 and 2.8 (Supardan and colleagues, 2019)."], "against_photoemission": "This very pair wasn't compared. In the check's SiO₂ on 4H-SiC, the insulator's conduction edge over the channel's valence edge is 0.13 eV above one group's measured value, and the barrier for holes is 0.88 eV above one group's measured value. This design may miss by another amount.", "quench_ps": 13.8, "partly_crystallised": false, "strongest_bragg_peak_of_the_cations": 0.274, "barriers_ev": {"electrons": 3.67, "holes": 2.565}, "r2scan_gap_at_one_k_point_ev": 3.064, "largest_force_left_ev_angstrom": 0.12, "structure_from_learned_potential": {"lattice_angstrom": [[9.228, 5.328, 0.0], [-9.228, 5.328, 0.0], [0.0, 0.0, 45.84]], "sites_fractional": [["Si", 0.0103, 0.5025, 0.5996], ["Si", 0.1632, 0.8333, 0.5972], ["Si", 0.0035, 0.0078, 0.597], ["Si", 0.1766, 0.3341, 0.5983], ["Si", 0.3345, 0.6738, 0.5956], ["Si", 0.3374, 0.1662, 0.5979], ["Si", 0.4968, 0.5044, 0.5969], ["Si", 0.6624, 0.8313, 0.5959], ["Si", 0.4982, 0.0012, 0.5975], ["Si", 0.6717, 0.3403, 0.5995], ["Si", 0.8283, 0.6752, 0.6003], ["Si", 0.8329, 0.1615, 0.5982], ["C", 0.1653, 0.6689, 0.5832], ["C", 0.3318, 0.999, 0.5837], ["C", 0.1729, 0.1688, 0.5836], ["C", 0.3321, 0.504, 0.583], ["C", 0.5009, 0.8385, 0.583], ["C", 0.5032, 0.3365, 0.5853], ["C", 0.6645, 0.666, 0.583], ["C", 0.8328, 0.9986, 0.5832], ["C", 0.6686, 0.1709, 0.5857], ["C", 0.8393, 0.5071, 0.5876], ["C", 0.9977, 0.8363, 0.5851], ["C", 0.003, 0.3314, 0.586], ["Si", 0.1659, 0.6668, 0.5425], ["Si", 0.3326, 0.9995, 0.5427], ["Si", 0.168, 0.1671, 0.5427], ["Si", 0.3328, 0.5004, 0.5424], ["Si", 0.5001, 0.8344, 0.5423], ["Si", 0.5008, 0.3338, 0.5433], ["Si", 0.6665, 0.6663, 0.5425], ["Si", 0.8333, 0.9998, 0.5425], ["Si", 0.6671, 0.1678, 0.5434], ["Si", 0.8345, 0.5017, 0.5441], ["Si", 0.9991, 0.8335, 0.5433], ["Si", 0.0008, 0.333, 0.5437], ["C", 0.1667, 0.5, 0.5293], ["C", 0.3333, 0.8333, 0.5293], ["C", 0.1667, 1.0, 0.5293], ["C", 0.3333, 0.3333, 0.5293], ["C", 0.5, 0.6667, 0.5293], ["C", 0.5, 0.1667, 0.5293], ["C", 0.6667, 0.5, 0.5293], ["C", 0.8333, 0.8333, 0.5293], ["C", 0.6667, 1.0, 0.5293], ["C", 0.8333, 0.3333, 0.5293], ["C", 0.0, 0.6667, 0.5293], ["C", 0.0, 0.1667, 0.5293], ["Si", 0.1667, 0.5, 0.488], ["Si", 0.3333, 0.8333, 0.488], ["Si", 0.1667, 1.0, 0.488], ["Si", 0.3333, 0.3333, 0.488], ["Si", 0.5, 0.6667, 0.488], ["Si", 0.5, 0.1667, 0.488], ["Si", 0.6667, 0.5, 0.488], ["Si", 0.8333, 0.8333, 0.488], ["Si", 0.6667, 1.0, 0.488], ["Si", 0.8333, 0.3333, 0.488], ["Si", 0.0, 0.6667, 0.488], ["Si", 0.0, 0.1667, 0.488], ["C", 0.1667, 0.6667, 0.4742], ["C", 0.3333, 0.0, 0.4742], ["C", 0.1667, 0.1667, 0.4742], ["C", 0.3333, 0.5, 0.4742], ["C", 0.5, 0.8333, 0.4742], ["C", 0.5, 0.3333, 0.4742], ["C", 0.6667, 0.6667, 0.4742], ["C", 0.8333, 0.0, 0.4742], ["C", 0.6667, 0.1667, 0.4742], ["C", 0.8333, 0.5, 0.4742], ["C", 0.0, 0.8333, 0.4742], ["C", 0.0, 0.3333, 0.4742], ["Si", 0.1667, 0.6667, 0.433], ["Si", 0.3333, 0.0, 0.433], ["Si", 0.1667, 0.1667, 0.433], ["Si", 0.3333, 0.5, 0.433], ["Si", 0.5, 0.8333, 0.433], ["Si", 0.5, 0.3333, 0.433], ["Si", 0.6667, 0.6667, 0.433], ["Si", 0.8333, 0.0, 0.433], ["Si", 0.6667, 0.1667, 0.433], ["Si", 0.8333, 0.5, 0.433], ["Si", 0.0, 0.8333, 0.433], ["Si", 0.0, 0.3333, 0.433], ["C", 1.0, 0.5, 0.4194], ["C", 0.1667, 0.8333, 0.4194], ["C", 0.0, 0.0, 0.4194], ["C", 0.1667, 0.3333, 0.4194], ["C", 0.3333, 0.6667, 0.4194], ["C", 0.3333, 0.1667, 0.4194], ["C", 0.5, 0.5, 0.4194], ["C", 0.6667, 0.8333, 0.4194], ["C", 0.5, 1.0, 0.4194], ["C", 0.6667, 0.3333, 0.4194], ["C", 0.8333, 0.6667, 0.4194], ["C", 0.8333, 0.1667, 0.4194], ["Si", 1.0, 0.5, 0.3781], ["Si", 0.1667, 0.8333, 0.3781], ["Si", 0.0, 0.0, 0.3781], ["Si", 0.1667, 0.3333, 0.3781], ["Si", 0.3333, 0.6667, 0.3781], ["Si", 0.3333, 0.1667, 0.3781], ["Si", 0.5, 0.5, 0.3781], ["Si", 0.6667, 0.8333, 0.3781], ["Si", 0.5, 1.0, 0.3781], ["Si", 0.6667, 0.3333, 0.3781], ["Si", 0.8333, 0.6667, 0.3781], ["Si", 0.8333, 0.1667, 0.3781], ["C", 0.1667, 0.6667, 0.3644], ["C", 0.3333, 0.0, 0.3644], ["C", 0.1667, 0.1667, 0.3644], ["C", 0.3333, 0.5, 0.3644], ["C", 0.5, 0.8333, 0.3644], ["C", 0.5, 0.3333, 0.3644], ["C", 0.6667, 0.6667, 0.3644], ["C", 0.8333, 0.0, 0.3644], ["C", 0.6667, 0.1667, 0.3644], ["C", 0.8333, 0.5, 0.3644], ["C", 0.0, 0.8333, 0.3644], ["C", 0.0, 0.3333, 0.3644], ["H", 0.1667, 0.6667, 0.341], ["H", 0.3333, 0.0, 0.341], ["H", 0.1667, 0.1667, 0.341], ["H", 0.3333, 0.5, 0.341], ["H", 0.5, 0.8333, 0.341], ["H", 0.5, 0.3333, 0.341], ["H", 0.6667, 0.6667, 0.341], ["H", 0.8333, 0.0, 0.341], ["H", 0.6667, 0.1667, 0.341], ["H", 0.8333, 0.5, 0.341], ["H", 0.0, 0.8333, 0.341], ["H", 0.0, 0.3333, 0.341], ["Si", 0.9993, 0.5003, 0.0003], ["Si", 0.1632, 0.8372, 0.0003], ["Si", 0.9893, 0.9934, 0.9987], ["Si", 0.1632, 0.3358, 0.9997], ["Si", 0.3315, 0.678, 0.9969], ["Si", 0.3358, 0.1729, 0.9999], ["Si", 0.4998, 0.5037, 0.0027], ["Si", 0.6681, 0.8381, 0.0003], ["Si", 0.4967, 0.0023, 0.9989], ["Si", 0.6646, 0.3369, 0.0015], ["Si", 0.831, 0.6689, 0.001], ["Si", 0.8352, 0.1698, 0.0005], ["C", 0.1649, 0.6696, 0.0131], ["C", 0.3326, 0.005, 0.0134], ["C", 0.1643, 0.1665, 0.0112], ["C", 0.3314, 0.5065, 0.0116], ["C", 0.4989, 0.837, 0.0126], ["C", 0.4987, 0.3357, 0.0154], ["C", 0.6649, 0.6694, 0.0149], ["C", 0.8318, 0.0039, 0.0147], ["C", 0.6649, 0.1685, 0.0122], ["C", 0.8326, 0.5013, 0.0133], ["C", 0.9982, 0.834, 0.0144], ["C", 0.9997, 0.3356, 0.0151], ["Si", 0.1666, 0.667, 0.0546], ["Si", 0.3332, 0.0011, 0.0548], ["Si", 0.1659, 0.1661, 0.0541], ["Si", 0.3326, 0.5021, 0.0544], ["Si", 0.4995, 0.8337, 0.0544], ["Si", 0.4997, 0.3332, 0.0559], ["Si", 0.6666, 0.6674, 0.0555], ["Si", 0.8333, 0.0008, 0.0551], ["Si", 0.6661, 0.1664, 0.0546], ["Si", 0.8335, 0.5003, 0.055], ["Si", 0.9999, 0.8336, 0.0551], ["Si", 0.0001, 0.3335, 0.0554], ["C", 0.1667, 0.5, 0.0685], ["C", 0.3333, 0.8333, 0.0685], ["C", 0.1667, 1.0, 0.0685], ["C", 0.3333, 0.3333, 0.0685], ["C", 0.5, 0.6667, 0.0685], ["C", 0.5, 0.1667, 0.0685], ["C", 0.6667, 0.5, 0.0685], ["C", 0.8333, 0.8333, 0.0685], ["C", 0.6667, 1.0, 0.0685], ["C", 0.8333, 0.3333, 0.0685], ["C", 0.0, 0.6667, 0.0685], ["C", 0.0, 0.1667, 0.0685], ["Si", 0.1667, 0.5, 0.1099], ["Si", 0.3333, 0.8333, 0.1099], ["Si", 0.1667, 1.0, 0.1099], ["Si", 0.3333, 0.3333, 0.1099], ["Si", 0.5, 0.6667, 0.1099], ["Si", 0.5, 0.1667, 0.1099], ["Si", 0.6667, 0.5, 0.1099], ["Si", 0.8333, 0.8333, 0.1099], ["Si", 0.6667, 1.0, 0.1099], ["Si", 0.8333, 0.3333, 0.1099], ["Si", 0.0, 0.6667, 0.1099], ["Si", 0.0, 0.1667, 0.1099], ["C", 0.1667, 0.6667, 0.1236], ["C", 0.3333, 0.0, 0.1236], ["C", 0.1667, 0.1667, 0.1236], ["C", 0.3333, 0.5, 0.1236], ["C", 0.5, 0.8333, 0.1236], ["C", 0.5, 0.3333, 0.1236], ["C", 0.6667, 0.6667, 0.1236], ["C", 0.8333, 0.0, 0.1236], ["C", 0.6667, 0.1667, 0.1236], ["C", 0.8333, 0.5, 0.1236], ["C", 0.0, 0.8333, 0.1236], ["C", 0.0, 0.3333, 0.1236], ["Si", 0.1667, 0.6667, 0.1648], ["Si", 0.3333, 0.0, 0.1648], ["Si", 0.1667, 0.1667, 0.1648], ["Si", 0.3333, 0.5, 0.1648], ["Si", 0.5, 0.8333, 0.1648], ["Si", 0.5, 0.3333, 0.1648], ["Si", 0.6667, 0.6667, 0.1648], ["Si", 0.8333, 0.0, 0.1648], ["Si", 0.6667, 0.1667, 0.1648], ["Si", 0.8333, 0.5, 0.1648], ["Si", 0.0, 0.8333, 0.1648], ["Si", 0.0, 0.3333, 0.1648], ["C", 1.0, 0.5, 0.1784], ["C", 0.1667, 0.8333, 0.1784], ["C", 0.0, 0.0, 0.1784], ["C", 0.1667, 0.3333, 0.1784], ["C", 0.3333, 0.6667, 0.1784], ["C", 0.3333, 0.1667, 0.1784], ["C", 0.5, 0.5, 0.1784], ["C", 0.6667, 0.8333, 0.1784], ["C", 0.5, 1.0, 0.1784], ["C", 0.6667, 0.3333, 0.1784], ["C", 0.8333, 0.6667, 0.1784], ["C", 0.8333, 0.1667, 0.1784], ["Si", 1.0, 0.5, 0.2197], ["Si", 0.1667, 0.8333, 0.2197], ["Si", 0.0, 0.0, 0.2197], ["Si", 0.1667, 0.3333, 0.2197], ["Si", 0.3333, 0.6667, 0.2197], ["Si", 0.3333, 0.1667, 0.2197], ["Si", 0.5, 0.5, 0.2197], ["Si", 0.6667, 0.8333, 0.2197], ["Si", 0.5, 1.0, 0.2197], ["Si", 0.6667, 0.3333, 0.2197], ["Si", 0.8333, 0.6667, 0.2197], ["Si", 0.8333, 0.1667, 0.2197], ["C", 0.1667, 0.6667, 0.2335], ["C", 0.3333, 0.0, 0.2335], ["C", 0.1667, 0.1667, 0.2335], ["C", 0.3333, 0.5, 0.2335], ["C", 0.5, 0.8333, 0.2335], ["C", 0.5, 0.3333, 0.2335], ["C", 0.6667, 0.6667, 0.2335], ["C", 0.8333, 0.0, 0.2335], ["C", 0.6667, 0.1667, 0.2335], ["C", 0.8333, 0.5, 0.2335], ["C", 0.0, 0.8333, 0.2335], ["C", 0.0, 0.3333, 0.2335], ["H", 0.1667, 0.6667, 0.2568], ["H", 0.3333, 0.0, 0.2568], ["H", 0.1667, 0.1667, 0.2568], ["H", 0.3333, 0.5, 0.2568], ["H", 0.5, 0.8333, 0.2568], ["H", 0.5, 0.3333, 0.2568], ["H", 0.6667, 0.6667, 0.2568], ["H", 0.8333, 0.0, 0.2568], ["H", 0.6667, 0.1667, 0.2568], ["H", 0.8333, 0.5, 0.2568], ["H", 0.0, 0.8333, 0.2568], ["H", 0.0, 0.3333, 0.2568], ["O", 0.013, 0.816, 0.6794], ["O", 0.8909, 0.4925, 0.8573], ["Si", 0.2013, 0.5986, 0.6539], ["O", 0.5477, 0.9719, 0.7426], ["Si", 0.8, 0.797, 0.9479], ["O", 0.7713, 0.1249, 0.7159], ["O", 0.1515, 0.7587, 0.8702], ["P", 0.0715, 0.8749, 0.7556], ["O", 0.8052, 0.6957, 0.6352], ["O", 0.719, 0.6341, 0.7237], ["O", 0.3823, 0.3042, 0.8628], ["O", 0.265, 0.513, 0.6716], ["O", 0.6979, 0.5937, 0.8767], ["O", 0.5544, 0.9225, 0.6885], ["Si", 0.4296, 0.1994, 0.8454], ["O", 0.4575, 0.1535, 0.7497], ["O", 0.707, 0.2138, 0.7668], ["O", 0.9482, 0.8963, 0.7416], ["O", 0.9966, 0.4782, 0.9646], ["P", 0.6802, 0.3337, 0.6702], ["Si", 0.5697, 0.5199, 0.7022], ["O", 0.9457, 0.2449, 0.8645], ["O", 0.2922, 0.472, 0.8425], ["O", 0.1277, 0.9808, 0.8876], ["Si", 0.0616, 0.4122, 0.7537], ["O", 0.6603, 0.6985, 0.8292], ["P", 0.3224, 0.4104, 0.8678], ["O", 0.3702, 0.0515, 0.8646], ["O", 0.4589, 0.4753, 0.7312], ["Si", 0.8991, 0.2589, 0.6981], ["O", 0.9262, 0.7408, 0.8428], ["O", 0.8187, 0.6715, 0.9661], ["O", 0.1612, 0.0058, 0.7774], ["O", 0.3266, 0.7132, 0.9613], ["Si", 0.3649, 0.4392, 0.7604], ["O", 0.6427, 0.3442, 0.9648], ["Si", 0.9661, 0.9512, 0.8946], ["O", 0.4664, 0.532, 0.7876], ["O", 0.3296, 0.69, 0.6306], ["Si", 0.969, 0.6012, 0.7904], ["O", 0.4801, 0.5098, 0.6318], ["O", 0.8217, 0.9189, 0.671], ["O", 0.6841, 0.8375, 0.9655], ["Si", 0.776, 0.3899, 0.8319], ["O", 0.4328, 0.5242, 0.8903], ["P", 0.221, 0.1525, 0.7953], ["O", 0.9709, 0.2615, 0.7722], ["O", 0.1129, 0.1549, 0.8144], ["Si", 0.7197, 0.762, 0.6553], ["O", 0.8054, 0.5002, 0.8039], ["Si", 0.0175, 0.6591, 0.8487], ["O", 0.1912, 0.3214, 0.8898], ["Si", 0.9117, 0.0706, 0.654], ["O", 0.0124, 0.0377, 0.6321], ["O", 0.5141, 0.7909, 0.7987], ["O", 0.5375, 0.3898, 0.9201], ["Si", 0.4162, 0.0752, 0.6543], ["O", 0.6495, 0.6778, 0.9273], ["O", 0.1649, 0.8523, 0.7359], ["P", 0.1441, 0.8261, 0.668], ["O", 0.4716, 0.9919, 0.9632], ["O", 0.8278, 0.1334, 0.6334], ["Si", 0.9977, 0.3353, 0.9516], ["O", 0.6829, 0.3563, 0.6365], ["O", 0.6068, 0.6536, 0.6787], ["O", 0.9063, 0.8338, 0.9197], ["O", 0.4195, 0.3893, 0.6815], ["O", 0.544, 0.1868, 0.6764], ["Si", 0.2415, 0.9217, 0.8842], ["O", 0.6056, 0.2965, 0.8416], ["Si", 0.3223, 0.8588, 0.9484], ["O", 0.8275, 0.283, 0.8188], ["O", 0.6763, 0.4481, 0.6886], ["O", 0.2898, 0.9664, 0.676], ["O", 0.9983, 0.3387, 0.9165], ["O", 0.1799, 0.8478, 0.9648], ["O", 0.1547, 0.8289, 0.633], ["O", 0.566, 0.9651, 0.8417], ["P", 0.5783, 0.9475, 0.8107], ["O", 0.9772, 0.7455, 0.7769], ["P", 0.5447, 0.0961, 0.7613], ["O", 0.6439, 0.814, 0.6307], ["P", 0.5119, 0.3537, 0.9525], ["O", 0.1433, 0.338, 0.9641], ["O", 0.495, 0.013, 0.792], ["Si", 0.7788, 0.7316, 0.8541], ["O", 0.2879, 0.2691, 0.7707], ["O", 0.855, 0.1926, 0.9649], ["O", 0.4864, 0.006, 0.633], ["O", 0.0095, 0.3795, 0.7198], ["P", 0.0194, 0.2499, 0.8912], ["Si", 0.3466, 0.4331, 0.656], ["O", 0.9828, 0.1987, 0.6783], ["O", 0.8169, 0.3263, 0.678], ["Si", 0.7709, 0.7812, 0.7408], ["Si", 0.5879, 0.5569, 0.9036], ["O", 0.1726, 0.6996, 0.6763], ["O", 0.0493, 0.5089, 0.6348], ["O", 0.7378, 0.0271, 0.7972], ["O", 0.8418, 0.8892, 0.8693], ["O", 0.0827, 0.6486, 0.8173], ["O", 0.6987, 0.872, 0.7267], ["O", 0.3556, 0.1643, 0.8127], ["O", 0.7198, 0.7564, 0.7744], ["O", 0.3098, 0.8944, 0.9145], ["Si", 0.8214, 0.2004, 0.7896], ["Si", 0.5908, 0.6894, 0.7976], ["O", 0.3731, 0.2106, 0.9624], ["O", 0.9513, 0.9558, 0.9651], ["O", 0.4984, 0.4785, 0.9666], ["O", 0.9788, 0.1029, 0.9063], ["O", 0.2108, 0.3301, 0.6331], ["P", 0.6379, 0.9666, 0.7154], ["O", 0.355, 0.1581, 0.6336], ["O", 0.0124, 0.5231, 0.7657], ["O", 0.2323, 0.472, 0.7559]]}, "structure_after_r2scan": {"lattice_angstrom": [[9.228, 5.328, 0.0], [-9.228, 5.328, 0.0], [0.0, 0.0, 45.84]], "sites_fractional": [["Si", 0.0099, 0.4991, 0.5996], ["Si", 0.1625, 0.8298, 0.5973], ["Si", 0.0028, 0.0036, 0.5967], ["Si", 0.1754, 0.3305, 0.5982], ["Si", 0.334, 0.67, 0.5956], ["Si", 0.337, 0.163, 0.5979], ["Si", 0.4961, 0.5011, 0.5968], ["Si", 0.6621, 0.8274, 0.596], ["Si", 0.4971, 0.9971, 0.5974], ["Si", 0.6714, 0.3356, 0.5994], ["Si", 0.8276, 0.6707, 0.5999], ["Si", 0.832, 0.1573, 0.5983], ["C", 0.1652, 0.6662, 0.5832], ["C", 0.331, 0.996, 0.5836], ["C", 0.1722, 0.1655, 0.5835], ["C", 0.3315, 0.5008, 0.5829], ["C", 0.5006, 0.8352, 0.5831], ["C", 0.5032, 0.3337, 0.5854], ["C", 0.6639, 0.6627, 0.5828], ["C", 0.8322, 0.9953, 0.5831], ["C", 0.6679, 0.167, 0.5858], ["C", 0.8387, 0.5033, 0.5877], ["C", 0.9975, 0.8328, 0.5849], ["C", 0.0015, 0.3279, 0.586], ["Si", 0.1659, 0.6663, 0.5426], ["Si", 0.3323, 0.9989, 0.5428], ["Si", 0.168, 0.1665, 0.5427], ["Si", 0.3326, 0.4999, 0.5424], ["Si", 0.5001, 0.8338, 0.5424], ["Si", 0.5009, 0.3333, 0.5434], ["Si", 0.6664, 0.6658, 0.5425], ["Si", 0.8331, 0.999, 0.5426], ["Si", 0.667, 0.1669, 0.5435], ["Si", 0.8346, 0.501, 0.5442], ["Si", 0.999, 0.8329, 0.5433], ["Si", 0.0005, 0.3323, 0.5438], ["C", 0.1667, 0.5, 0.5293], ["C", 0.3333, 0.8333, 0.5293], ["C", 0.1667, 1.0, 0.5293], ["C", 0.3333, 0.3333, 0.5293], ["C", 0.5, 0.6667, 0.5293], ["C", 0.5, 0.1667, 0.5293], ["C", 0.6667, 0.5, 0.5293], ["C", 0.8333, 0.8333, 0.5293], ["C", 0.6667, 1.0, 0.5293], ["C", 0.8333, 0.3333, 0.5293], ["C", 0.0, 0.6667, 0.5293], ["C", 0.0, 0.1667, 0.5293], ["Si", 0.1667, 0.5, 0.488], ["Si", 0.3333, 0.8333, 0.488], ["Si", 0.1667, 1.0, 0.488], ["Si", 0.3333, 0.3333, 0.488], ["Si", 0.5, 0.6667, 0.488], ["Si", 0.5, 0.1667, 0.488], ["Si", 0.6667, 0.5, 0.488], ["Si", 0.8333, 0.8333, 0.488], ["Si", 0.6667, 1.0, 0.488], ["Si", 0.8333, 0.3333, 0.488], ["Si", 0.0, 0.6667, 0.488], ["Si", 0.0, 0.1667, 0.488], ["C", 0.1667, 0.6667, 0.4742], ["C", 0.3333, 0.0, 0.4742], ["C", 0.1667, 0.1667, 0.4742], ["C", 0.3333, 0.5, 0.4742], ["C", 0.5, 0.8333, 0.4742], ["C", 0.5, 0.3333, 0.4742], ["C", 0.6667, 0.6667, 0.4742], ["C", 0.8333, 0.0, 0.4742], ["C", 0.6667, 0.1667, 0.4742], ["C", 0.8333, 0.5, 0.4742], ["C", 0.0, 0.8333, 0.4742], ["C", 0.0, 0.3333, 0.4742], ["Si", 0.1667, 0.6667, 0.433], ["Si", 0.3333, 0.0, 0.433], ["Si", 0.1667, 0.1667, 0.433], ["Si", 0.3333, 0.5, 0.433], ["Si", 0.5, 0.8333, 0.433], ["Si", 0.5, 0.3333, 0.433], ["Si", 0.6667, 0.6667, 0.433], ["Si", 0.8333, 0.0, 0.433], ["Si", 0.6667, 0.1667, 0.433], ["Si", 0.8333, 0.5, 0.433], ["Si", 0.0, 0.8333, 0.433], ["Si", 0.0, 0.3333, 0.433], ["C", 1.0, 0.5, 0.4194], ["C", 0.1667, 0.8333, 0.4194], ["C", 0.0, 0.0, 0.4194], ["C", 0.1667, 0.3333, 0.4194], ["C", 0.3333, 0.6667, 0.4194], ["C", 0.3333, 0.1667, 0.4194], ["C", 0.5, 0.5, 0.4194], ["C", 0.6667, 0.8333, 0.4194], ["C", 0.5, 1.0, 0.4194], ["C", 0.6667, 0.3333, 0.4194], ["C", 0.8333, 0.6667, 0.4194], ["C", 0.8333, 0.1667, 0.4194], ["Si", 1.0, 0.5, 0.3781], ["Si", 0.1667, 0.8333, 0.3781], ["Si", 0.0, 0.0, 0.3781], ["Si", 0.1667, 0.3333, 0.3781], ["Si", 0.3333, 0.6667, 0.3781], ["Si", 0.3333, 0.1667, 0.3781], ["Si", 0.5, 0.5, 0.3781], ["Si", 0.6667, 0.8333, 0.3781], ["Si", 0.5, 1.0, 0.3781], ["Si", 0.6667, 0.3333, 0.3781], ["Si", 0.8333, 0.6667, 0.3781], ["Si", 0.8333, 0.1667, 0.3781], ["C", 0.1667, 0.6667, 0.3644], ["C", 0.3333, 0.0, 0.3644], ["C", 0.1667, 0.1667, 0.3644], ["C", 0.3333, 0.5, 0.3644], ["C", 0.5, 0.8333, 0.3644], ["C", 0.5, 0.3333, 0.3644], ["C", 0.6667, 0.6667, 0.3644], ["C", 0.8333, 0.0, 0.3644], ["C", 0.6667, 0.1667, 0.3644], ["C", 0.8333, 0.5, 0.3644], ["C", 0.0, 0.8333, 0.3644], ["C", 0.0, 0.3333, 0.3644], ["H", 0.1667, 0.6667, 0.341], ["H", 0.3333, 0.0, 0.341], ["H", 0.1667, 0.1667, 0.341], ["H", 0.3333, 0.5, 0.341], ["H", 0.5, 0.8333, 0.341], ["H", 0.5, 0.3333, 0.341], ["H", 0.6667, 0.6667, 0.341], ["H", 0.8333, 0.0, 0.341], ["H", 0.6667, 0.1667, 0.341], ["H", 0.8333, 0.5, 0.341], ["H", 0.0, 0.8333, 0.341], ["H", 0.0, 0.3333, 0.341], ["Si", 0.0002, 0.4978, 0.9998], ["Si", 0.1643, 0.8349, 0.0003], ["Si", 0.9899, 0.9915, 0.9986], ["Si", 0.1643, 0.3334, 0.9999], ["Si", 0.3322, 0.6743, 0.9976], ["Si", 0.3365, 0.1709, 0.9999], ["Si", 0.5008, 0.5019, 0.0026], ["Si", 0.6685, 0.8351, 0.0001], ["Si", 0.4972, 0.9994, 0.999], ["Si", 0.6658, 0.3352, 0.0016], ["Si", 0.832, 0.6668, 0.001], ["Si", 0.8358, 0.1678, 0.0003], ["C", 0.1648, 0.667, 0.0131], ["C", 0.3333, 0.0033, 0.0134], ["C", 0.1649, 0.1646, 0.0112], ["C", 0.3324, 0.504, 0.0118], ["C", 0.5001, 0.8348, 0.0128], ["C", 0.4995, 0.3341, 0.0154], ["C", 0.6657, 0.6673, 0.0149], ["C", 0.832, 0.0021, 0.0144], ["C", 0.6655, 0.1667, 0.0121], ["C", 0.834, 0.4997, 0.0132], ["C", 0.9994, 0.8326, 0.0143], ["C", 0.0003, 0.3337, 0.015], ["Si", 0.1662, 0.6663, 0.0545], ["Si", 0.3332, 0.0009, 0.0547], ["Si", 0.1658, 0.1654, 0.054], ["Si", 0.3328, 0.5016, 0.0544], ["Si", 0.4999, 0.8333, 0.0543], ["Si", 0.4998, 0.333, 0.0558], ["Si", 0.6665, 0.667, 0.0554], ["Si", 0.8332, 0.0005, 0.0549], ["Si", 0.6662, 0.1659, 0.0545], ["Si", 0.8339, 0.5001, 0.0549], ["Si", 0.0001, 0.8333, 0.0549], ["Si", 0.0001, 0.3332, 0.0553], ["C", 0.1667, 0.5, 0.0685], ["C", 0.3333, 0.8333, 0.0685], ["C", 0.1667, 1.0, 0.0685], ["C", 0.3333, 0.3333, 0.0685], ["C", 0.5, 0.6667, 0.0685], ["C", 0.5, 0.1667, 0.0685], ["C", 0.6667, 0.5, 0.0685], ["C", 0.8333, 0.8333, 0.0685], ["C", 0.6667, 1.0, 0.0685], ["C", 0.8333, 0.3333, 0.0685], ["C", 0.0, 0.6667, 0.0685], ["C", 0.0, 0.1667, 0.0685], ["Si", 0.1667, 0.5, 0.1099], ["Si", 0.3333, 0.8333, 0.1099], ["Si", 0.1667, 1.0, 0.1099], ["Si", 0.3333, 0.3333, 0.1099], ["Si", 0.5, 0.6667, 0.1099], ["Si", 0.5, 0.1667, 0.1099], ["Si", 0.6667, 0.5, 0.1099], ["Si", 0.8333, 0.8333, 0.1099], ["Si", 0.6667, 1.0, 0.1099], ["Si", 0.8333, 0.3333, 0.1099], ["Si", 0.0, 0.6667, 0.1099], ["Si", 0.0, 0.1667, 0.1099], ["C", 0.1667, 0.6667, 0.1236], ["C", 0.3333, 0.0, 0.1236], ["C", 0.1667, 0.1667, 0.1236], ["C", 0.3333, 0.5, 0.1236], ["C", 0.5, 0.8333, 0.1236], ["C", 0.5, 0.3333, 0.1236], ["C", 0.6667, 0.6667, 0.1236], ["C", 0.8333, 0.0, 0.1236], ["C", 0.6667, 0.1667, 0.1236], ["C", 0.8333, 0.5, 0.1236], ["C", 0.0, 0.8333, 0.1236], ["C", 0.0, 0.3333, 0.1236], ["Si", 0.1667, 0.6667, 0.1648], ["Si", 0.3333, 0.0, 0.1648], ["Si", 0.1667, 0.1667, 0.1648], ["Si", 0.3333, 0.5, 0.1648], ["Si", 0.5, 0.8333, 0.1648], ["Si", 0.5, 0.3333, 0.1648], ["Si", 0.6667, 0.6667, 0.1648], ["Si", 0.8333, 0.0, 0.1648], ["Si", 0.6667, 0.1667, 0.1648], ["Si", 0.8333, 0.5, 0.1648], ["Si", 0.0, 0.8333, 0.1648], ["Si", 0.0, 0.3333, 0.1648], ["C", 1.0, 0.5, 0.1784], ["C", 0.1667, 0.8333, 0.1784], ["C", 0.0, 0.0, 0.1784], ["C", 0.1667, 0.3333, 0.1784], ["C", 0.3333, 0.6667, 0.1784], ["C", 0.3333, 0.1667, 0.1784], ["C", 0.5, 0.5, 0.1784], ["C", 0.6667, 0.8333, 0.1784], ["C", 0.5, 1.0, 0.1784], ["C", 0.6667, 0.3333, 0.1784], ["C", 0.8333, 0.6667, 0.1784], ["C", 0.8333, 0.1667, 0.1784], ["Si", 1.0, 0.5, 0.2197], ["Si", 0.1667, 0.8333, 0.2197], ["Si", 0.0, 0.0, 0.2197], ["Si", 0.1667, 0.3333, 0.2197], ["Si", 0.3333, 0.6667, 0.2197], ["Si", 0.3333, 0.1667, 0.2197], ["Si", 0.5, 0.5, 0.2197], ["Si", 0.6667, 0.8333, 0.2197], ["Si", 0.5, 1.0, 0.2197], ["Si", 0.6667, 0.3333, 0.2197], ["Si", 0.8333, 0.6667, 0.2197], ["Si", 0.8333, 0.1667, 0.2197], ["C", 0.1667, 0.6667, 0.2335], ["C", 0.3333, 0.0, 0.2335], ["C", 0.1667, 0.1667, 0.2335], ["C", 0.3333, 0.5, 0.2335], ["C", 0.5, 0.8333, 0.2335], ["C", 0.5, 0.3333, 0.2335], ["C", 0.6667, 0.6667, 0.2335], ["C", 0.8333, 0.0, 0.2335], ["C", 0.6667, 0.1667, 0.2335], ["C", 0.8333, 0.5, 0.2335], ["C", 0.0, 0.8333, 0.2335], ["C", 0.0, 0.3333, 0.2335], ["H", 0.1667, 0.6667, 0.2568], ["H", 0.3333, 0.0, 0.2568], ["H", 0.1667, 0.1667, 0.2568], ["H", 0.3333, 0.5, 0.2568], ["H", 0.5, 0.8333, 0.2568], ["H", 0.5, 0.3333, 0.2568], ["H", 0.6667, 0.6667, 0.2568], ["H", 0.8333, 0.0, 0.2568], ["H", 0.6667, 0.1667, 0.2568], ["H", 0.8333, 0.5, 0.2568], ["H", 0.0, 0.8333, 0.2568], ["H", 0.0, 0.3333, 0.2568], ["O", 0.0093, 0.8032, 0.6798], ["O", 0.8985, 0.4696, 0.8572], ["Si", 0.201, 0.5917, 0.6539], ["O", 0.5448, 0.9374, 0.7438], ["Si", 0.8031, 0.7938, 0.9477], ["O", 0.7564, 0.1026, 0.714], ["O", 0.1592, 0.736, 0.8701], ["P", 0.0766, 0.8479, 0.7561], ["O", 0.8029, 0.6866, 0.6349], ["O", 0.7193, 0.6181, 0.7232], ["O", 0.391, 0.2835, 0.8635], ["O", 0.2639, 0.5055, 0.6718], ["O", 0.7164, 0.5802, 0.8782], ["O", 0.5454, 0.8826, 0.69], ["Si", 0.4369, 0.1779, 0.8458], ["O", 0.457, 0.1193, 0.7526], ["O", 0.7069, 0.1754, 0.7684], ["O", 0.9546, 0.8736, 0.7431], ["O", 0.9984, 0.4727, 0.964], ["P", 0.6812, 0.3197, 0.67], ["Si", 0.5708, 0.5044, 0.7017], ["O", 0.9743, 0.2463, 0.8632], ["O", 0.2984, 0.4437, 0.8406], ["O", 0.1314, 0.9572, 0.8863], ["Si", 0.0632, 0.3756, 0.7549], ["O", 0.6663, 0.6653, 0.8292], ["P", 0.3346, 0.3939, 0.8669], ["O", 0.3777, 0.0295, 0.8647], ["O", 0.4638, 0.4414, 0.7313], ["Si", 0.8928, 0.2382, 0.6985], ["O", 0.9355, 0.7183, 0.8421], ["O", 0.8202, 0.668, 0.966], ["O", 0.1621, 0.9703, 0.78], ["O", 0.3275, 0.7053, 0.9619], ["Si", 0.3687, 0.4037, 0.7603], ["O", 0.6448, 0.3426, 0.965], ["Si", 0.9733, 0.9365, 0.8933], ["O", 0.4716, 0.4975, 0.7873], ["O", 0.3291, 0.6835, 0.6307], ["Si", 0.9772, 0.5726, 0.7905], ["O", 0.4785, 0.5066, 0.6317], ["O", 0.8194, 0.908, 0.6708], ["O", 0.684, 0.8305, 0.9653], ["Si", 0.7831, 0.3636, 0.8322], ["O", 0.4506, 0.5189, 0.8866], ["P", 0.2257, 0.1225, 0.796], ["O", 0.9703, 0.2244, 0.7731], ["O", 0.1197, 0.1288, 0.8151], ["Si", 0.7172, 0.7511, 0.6552], ["O", 0.8137, 0.4713, 0.8039], ["Si", 0.0253, 0.6356, 0.8486], ["O", 0.2106, 0.3169, 0.8911], ["Si", 0.908, 0.059, 0.6537], ["O", 0.0108, 0.0298, 0.6319], ["O", 0.5145, 0.7542, 0.7996], ["O", 0.5391, 0.3838, 0.9203], ["Si", 0.4127, 0.0671, 0.6541], ["O", 0.6534, 0.6739, 0.9264], ["O", 0.1725, 0.8336, 0.7357], ["P", 0.1416, 0.8173, 0.668], ["O", 0.4718, 0.9854, 0.9634], ["O", 0.8248, 0.1242, 0.6335], ["Si", 0.0012, 0.33, 0.9512], ["O", 0.6859, 0.3448, 0.6366], ["O", 0.608, 0.6412, 0.6788], ["O", 0.9115, 0.8285, 0.9199], ["O", 0.4184, 0.3797, 0.6806], ["O", 0.5448, 0.1728, 0.6763], ["Si", 0.2466, 0.9, 0.8837], ["O", 0.6127, 0.2734, 0.8421], ["Si", 0.3241, 0.8499, 0.9488], ["O", 0.8282, 0.2507, 0.8198], ["O", 0.6759, 0.4343, 0.6879], ["O", 0.2859, 0.9598, 0.6759], ["O", 0.0083, 0.325, 0.9162], ["O", 0.1829, 0.8433, 0.9647], ["O", 0.1512, 0.8215, 0.6331], ["O", 0.5639, 0.9223, 0.8435], ["P", 0.5778, 0.9092, 0.8124], ["O", 0.9805, 0.7112, 0.7755], ["P", 0.5437, 0.06, 0.7634], ["O", 0.6431, 0.8065, 0.6308], ["P", 0.5135, 0.351, 0.9528], ["O", 0.1461, 0.3342, 0.9643], ["O", 0.4949, 0.9753, 0.7938], ["Si", 0.7895, 0.7104, 0.8537], ["O", 0.2906, 0.2329, 0.7704], ["O", 0.8574, 0.1891, 0.9646], ["O", 0.4817, 0.9967, 0.6329], ["O", 0.0023, 0.3489, 0.7216], ["P", 0.0382, 0.2432, 0.8907], ["Si", 0.3457, 0.4269, 0.6558], ["O", 0.9804, 0.1846, 0.6783], ["O", 0.8184, 0.3153, 0.6787], ["Si", 0.7769, 0.7626, 0.7413], ["Si", 0.5987, 0.5507, 0.9031], ["O", 0.174, 0.6936, 0.6762], ["O", 0.0499, 0.5034, 0.6347], ["O", 0.7384, 0.9919, 0.7995], ["O", 0.8514, 0.871, 0.8676], ["O", 0.0916, 0.626, 0.8174], ["O", 0.7161, 0.8647, 0.7279], ["O", 0.3628, 0.1402, 0.8133], ["O", 0.7225, 0.7294, 0.7746], ["O", 0.3122, 0.8764, 0.9146], ["Si", 0.8223, 0.1645, 0.7912], ["Si", 0.5939, 0.6554, 0.7978], ["O", 0.3747, 0.2081, 0.9624], ["O", 0.9513, 0.9523, 0.965], ["O", 0.5001, 0.4763, 0.9665], ["O", 0.9922, 0.0919, 0.904], ["O", 0.2104, 0.3247, 0.6329], ["P", 0.6347, 0.9389, 0.7159], ["O", 0.3556, 0.1538, 0.6337], ["O", 0.0237, 0.4918, 0.7674], ["O", 0.2335, 0.4322, 0.7554]]}, "definitions": "The barrier for holes is the channel's valence edge less the insulator's, and that for electrons is the insulator's conduction edge less the channel's. By our own rule, the glass's valence edge passes over one filled level for every 20 anions, which in oxides usually puts it 0.2 to 0.7 eV under the highest, and with nitrogen can put it further. Its conduction edge passes over up to as many empty levels that are spread over fewer than ten atoms.", "run_times": ["r²SCAN and HSE06 on the channel's crystal (8 atoms): 8 s on 16 vCPUs (Intel Xeon).", "melt, quench and vibrations of the glass with PET-MAD, 6 runs (107 atoms): 1,689 to 2,292 s each on 4 vCPUs (AMD EPYC).", "r²SCAN relaxation of the glass in the DFT code, 6 runs (107 atoms): 137 to 376 s each on 16 vCPUs (AMD EPYC).", "levels of the glass in the DFT code, once with HSE06 and twice with dielectric-dependent PBE0, 6 runs (107 atoms): 205 to 397 s each on 16 vCPUs (AMD EPYC, Intel Xeon).", "melt and quench of the insulator on the channel with PET-MAD, 10 runs (284 atoms): 713 to 10,045 s each on 16 vCPUs (AMD EPYC, Intel Xeon).", "r²SCAN relaxation of the stack in the DFT code, 10 runs (380 atoms): 140 to 341 s each on 16 vCPUs (AMD EPYC, Intel Xeon)."]}